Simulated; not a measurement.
{"title": "SiH₄(g) + Cl* → SiH₃* + HCl(g), at a surface Ge atom on Cl-covered Ge(001)-2×1", "sort": "exchange with a surface group", "process": "epitaxy on Ge from the vapour, or its doping, pretreatment or contamination", "equation": "SiH₄(g) + Cl* → SiH₃* + HCl(g)", "surface": "Cl-covered Ge(001)-2×1: rows of dimers, eight to a cell. Each dangling bond bears Cl. The site is a surface Ge atom. In the equation, * marks a group on the surface.", "molecules": ["silane"], "series": [{"series": "exchange with a surface group, as the reaction changes (crystal: Ge; face: (001)-2×1; cover of the other sites: Cl; at a surface Ge atom)", "what_changes": "the reaction", "here": "SiH₄(g) + Cl* → SiH₃* + HCl(g)"}, {"series": "exchange with a surface group, as the crystal changes (reaction: SiH₄(g) + Cl* → SiH₃* + HCl(g); face: (001)-2×1; cover of the other sites: Cl)", "what_changes": "the crystal", "here": "Ge, at a surface Ge atom"}, {"series": "exchange with a surface group, as the face changes (reaction: SiH₄(g) + Cl* → SiH₃* + HCl(g); crystal: Ge; cover of the other sites: Cl; at a surface Ge atom)", "what_changes": "the face", "here": "(001)-2×1"}, {"series": "exchange with a surface group, as the site's atoms change (reaction: SiH₄(g) + Cl* → SiH₃* + HCl(g); crystal: Ge; face: (001)-2×1; cover of the other sites: Cl)", "what_changes": "the site's atoms", "here": "at a surface Ge atom"}], "method": {"slab": "The slab has 7 atomic layers, and was built at the bulk's r²SCAN+rVV10 lattice constants. Its lowest two layers are held, as is the underside's ending of H. The top's reconstruction and cover were chosen, and weren't tested against others. For this record DFT relaxed all but the 64 held atoms of the slab's 160 (Ge₁₁₂H₃₂Cl₁₆), in a periodic cell of 16.00 by 16.00 Å at 90° (2.56 nm²) that is 27.5 Å high.", "dft": "Plane-wave PAW DFT in our DFT code, with a cutoff of 510 eV (around which the plane waves fade out), the single k-point (0.25, 0.25), Gaussian smearing of 0.02 eV and a dipole correction. Each gas is one molecule in a box, at the same cutoff. Structures were converged on r²SCAN+rVV10's own forces, to 0.03 eV/Å unless a doubt says otherwise, by our optimiser, in which a learned potential only chooses the next point. Each energy is then a single point with a search for lower electronic states, magnetic ones included. The values in HSE06-D3(BJ), rev-vdW-DF2, RPBE and ωB97M-V are such single points on r²SCAN+rVV10's structures, and not those methods' own minima or saddles. RPBE has no dispersion term, so can put a state that dispersion binds, as it does a large adsorbed molecule, far too high.", "search": "Paths were searched with the potential PET-MAD (PET-MAD-S 1.6, learned from r²SCAN without spin), with D3(BJ) added. From 1 choice of reacting atoms it relaxed 104 poses with the bonds half made, tried to climb from 10 of them to saddles, and drove the bonds from 10 other starts, and found 16 paths, repeats included. 3 of the lowest paths were then tried in DFT. The record gives one that runs downhill from the gas if there is one, and otherwise the lowest, preferring those without side reactions. Each saddle has a negative curvature in DFT, and was followed down on both sides. A lower path, or another reaction altogether, may exist. Any barrier between the gas and the path's start wasn't searched for in DFT.", "zero_point_terms": "They are harmonic, from the vibrations of 10 atoms at and around the reacting bonds, with all the others held. Each is for r²SCAN+rVV10's own states, and needn't suit a method whose value is between others.", "warnings": "The optimiser's points go through the program's interface for dynamics, which can warn of a trajectory's energy whenever the search jumps to an unrelated structure. A real change of electronic state at a given structure shows against its single point, and is then listed as a doubt."}, "known_errors": ["This sort of step hasn't been checked against measurements. Where 17 of our saddles' energies from the gas were set against experiments, mostly for small molecules on silicon and metals, r²SCAN+rVV10 was off by 0.38 eV on average (70% of their mean size), and too low in 16. On the same structures the error was 0.30 eV (55%) in rev-vdW-DF2, 0.28 eV (51%) in RPBE.", "In 94 random steps of this kind, a second search with two to four times the tries found a path more than 0.1 eV lower, or one with no barrier, in 6, where barriers averaged 1.0 eV. Six slower ones hadn't ended, and neither search can find a mechanism that wasn't among its routes.", "On our structures, mostly of non-metals, VASP's single points repeated 133 of r²SCAN+rVV10's barriers to 0.008 eV on average (1% of their mean size), and 159 reaction energies to 0.012 eV (1%). A finer k-mesh moved such values by under 0.01 eV on average (under 1%), and by 0.17 eV at most.", "Energies are electronic ones, extrapolated to no smearing, with no zero-point, thermal or entropy terms and no spin–orbit coupling. They hold for this slab and coverage, and the slab's size wasn't varied for this case."], "reacting_bonds": {"site_and_mechanism": "the two bonds swap partners", "bonds_to_form": ["Si161–Ge11", "H162–Cl159"], "bonds_to_break": ["Si161–H162", "Ge11–Cl159"]}, "outcome": "Two saddles were found on the path.", "values": [{"quantity": "barrier", "definition": "The energy of saddle 2 less that of the path's start. It's the path's largest rise from a minimum to a later saddle.", "eV": {"r²SCAN+rVV10": 1.46, "HSE06-D3(BJ)": 1.48, "rev-vdW-DF2": 1.36, "RPBE": 1.82, "ωB97M-V": 1.66}, "agreement": "The slab's 4 methods with dispersion span 0.30 eV, or 21% of r²SCAN+rVV10's value.", "zero_point_term_to_add_eV": {"r²SCAN+rVV10": -0.07}}, {"quantity": "saddle's energy from the gas", "definition": "The energy of saddle 2 less that of the reactants apart. It's negative where the saddle lies below the gas's level.", "eV": {"r²SCAN+rVV10": 1.35, "HSE06-D3(BJ)": 1.31, "rev-vdW-DF2": 1.26, "RPBE": 2.15, "ωB97M-V": 1.48}, "agreement": "The slab's 4 methods with dispersion agree on the sign, and span 0.22 eV, or 16% of r²SCAN+rVV10's value. RPBE, without dispersion, has the same sign as r²SCAN+rVV10.", "zero_point_term_to_add_eV": {"r²SCAN+rVV10": -0.02}}, {"quantity": "reverse barrier", "definition": "The energy of saddle 2 less that of the path's end. It's the largest such rise on the way back from the path's end.", "eV": {"r²SCAN+rVV10": 1.33, "HSE06-D3(BJ)": 1.4, "rev-vdW-DF2": 1.19, "RPBE": 1.26, "ωB97M-V": 1.55}, "agreement": "The slab's 4 methods with dispersion span 0.36 eV, or 27% of r²SCAN+rVV10's value.", "zero_point_term_to_add_eV": {"r²SCAN+rVV10": -0.07}}, {"quantity": "largest rise", "definition": "Each method's own largest rise from one state to a later one, between the reactants and the products, among the states that it calculated. In r²SCAN+rVV10 it's from the path's start to saddle 2.", "eV": {"r²SCAN+rVV10": 1.46, "HSE06-D3(BJ)": 1.48, "rev-vdW-DF2": 1.36, "RPBE": 2.15, "ωB97M-V": 1.66}, "agreement": "The slab's 4 methods with dispersion span 0.30 eV, or 21% of r²SCAN+rVV10's value.", "zero_point_term_to_add_eV": {"r²SCAN+rVV10": -0.07}}, {"quantity": "adsorption energy", "definition": "The energy of the path's start less that of the reactants apart. It's negative where the gas binds, before it reacts. Only places near the reacting sites were searched.", "eV": {"r²SCAN+rVV10": -0.12, "HSE06-D3(BJ)": -0.17, "rev-vdW-DF2": -0.1, "RPBE": 0.33, "ωB97M-V": -0.17}, "agreement": "The slab's 4 methods with dispersion agree on the sign, and span 0.07 eV, or 58% of r²SCAN+rVV10's value. RPBE, without dispersion, has the opposite sign to r²SCAN+rVV10.", "zero_point_term_to_add_eV": {"r²SCAN+rVV10": 0.05}}, {"quantity": "reaction energy", "definition": "The energy of the products apart less that of the reactants apart. It's negative where the step releases energy. The surface after was relaxed from this path's end, and may not be in its lowest form.", "eV": {"r²SCAN+rVV10": 0.16, "HSE06-D3(BJ)": 0.03, "rev-vdW-DF2": 0.15, "RPBE": 0.27, "ωB97M-V": 0.1}, "agreement": "The slab's 4 methods with dispersion agree on the sign, and span 0.13 eV, or 81% of r²SCAN+rVV10's value. RPBE, without dispersion, has the same sign as r²SCAN+rVV10.", "zero_point_term_to_add_eV": {"r²SCAN+rVV10": -0.01}}, {"quantity": "reaction energy before anything leaves", "definition": "The energy of the path's end less that of the reactants apart.", "eV": {"r²SCAN+rVV10": 0.02, "HSE06-D3(BJ)": -0.09, "rev-vdW-DF2": 0.07, "RPBE": 0.89, "ωB97M-V": -0.07}, "agreement": "The slab's 4 methods with dispersion disagree on the sign, and span 0.16 eV.", "zero_point_term_to_add_eV": {"r²SCAN+rVV10": 0.05}}, {"quantity": "desorption energy of what leaves", "definition": "The energy of the products apart less that of the path's end. It includes the surface's relaxation afterwards, and no barrier to it was searched for.", "eV": {"r²SCAN+rVV10": 0.15, "HSE06-D3(BJ)": 0.13, "rev-vdW-DF2": 0.08, "RPBE": -0.62, "ωB97M-V": 0.17}, "agreement": "The slab's 4 methods with dispersion agree on the sign, and span 0.09 eV, or 60% of r²SCAN+rVV10's value. RPBE, without dispersion, has the opposite sign to r²SCAN+rVV10.", "zero_point_term_to_add_eV": {"r²SCAN+rVV10": -0.06}}], "rate_constants": {"about": "log₁₀ of rates in s⁻¹ over one saddle at one site, by harmonic transition-state theory. Each takes its method's energies, and r²SCAN+rVV10's quantum vibrations of the atoms that the zero-point terms cover, with those under 50 cm⁻¹ raised to that. The spread is that of the methods with dispersion. It isn't the whole error, since tunnelling, other paths, anharmonic motion and the other atoms' entropy are left out. None is given where a barrier is too low for the theory, or from a molecule that the method binds by under 3kT. They haven't been checked against measurements, and aren't rates of growth or etching.", "tables": [{"of": "From the gas over saddle 2. It's for a free site and an ideal gas at 1 Torr, and holds while adsorbed molecules mostly desorb again. None is given where they would mostly fill the site.", "rates": [{"celsius": 300, "log10_per_second": {"r²SCAN+rVV10": -9.0, "HSE06-D3(BJ)": -8.7, "rev-vdW-DF2": -8.3, "RPBE": -16.1, "ωB97M-V": -10.2}, "spread_in_decades": 1.9}, {"celsius": 400, "log10_per_second": {"r²SCAN+rVV10": -7.2, "HSE06-D3(BJ)": -6.9, "rev-vdW-DF2": -6.5, "RPBE": -13.2, "ωB97M-V": -8.2}, "spread_in_decades": 1.7}, {"celsius": 500, "log10_per_second": {"r²SCAN+rVV10": -5.8, "HSE06-D3(BJ)": -5.6, "rev-vdW-DF2": -5.3, "RPBE": -11.1, "ωB97M-V": -6.7}, "spread_in_decades": 1.4}]}]}, "states": {"about": "All of these are r²SCAN+rVV10's, unless a key names another method. An atom's number is its place in the cell, and a bonded neighbour is any atom within about 1.3 times the sum of the covalent radii, which at a saddle can be a mere contact. Energies count from the surface before the step, with any arriving gas far away. An imaginary wavenumber is from DFT's curvature along a direction that the optimiser's model gave, so its size is a lower limit. Stiff vibrations are the harmonic ones above 1300 cm⁻¹, of the atoms around the reacting bonds alone. Bader's charges are left out where their basins were doubtful, and on a slab with covalent bonds between like atoms, where their signs can mislead. Löwdin's are on another scale, and are too positive by the electrons that their orbitals miss, as their mean shows. A slab's gap and edges are those of the whole thin slab at its k-points, surface states and underside included, so they aren't the material's own. Those points omit Γ, so they can overstate even the slab's gap, and serve only to compare states. Where a molecule has no bound empty level, its LUMO is a state of its box. The dipole is the whole cell's, and is positive where its positive end is on top.", "in_order": [{"state": "the surface before the step", "is": "a minimum", "lengths_Å": {"Ge11–Cl159": 2.15}, "bonded_neighbours_Å": {"Ge11": "Cl159 2.15, Ge23 2.45, Ge27 2.45, Ge12 2.52", "Cl159": "Ge11 2.15"}, "loewdin_charges_e": {"Ge11": 0.32, "Cl159": -0.19, "mean of all atoms": 0.03}, "gap_eV": {"r²SCAN+rVV10": 1.75, "HSE06-D3(BJ)": 2.15}, "band_edges_from_the_vacuum_eV": {"r²SCAN+rVV10": {"highest_filled": -6.6, "lowest_empty": -4.85}, "HSE06-D3(BJ)": {"highest_filled": -6.86, "lowest_empty": -4.71}}, "dipole_e_Å": -2.05}, {"state": "the arriving gas", "is": "a molecule of SiH₄", "lengths_Å": {"Si161–H162": 1.48}, "stiff_vibrations_per_cm": [2237, 2242, 2243, 2244], "bonded_neighbours_Å": {"Si161": "H164 1.48, H163 1.48, H162 1.48, H165 1.48", "H162": "Si161 1.48"}, "loewdin_charges_e": {"Si161": 0.56, "H162": -0.08, "mean of all atoms": 0.05}, "homo_lumo_gap_eV": {"r²SCAN+rVV10": 8.81, "HSE06-D3(BJ)": 9.0}}, {"state": "the path's start", "is": "a minimum", "energy_eV": -0.12, "lengths_Å": {"Si161–Ge11": 4.53, "H162–Cl159": 3.05, "Si161–H162": 1.48, "Ge11–Cl159": 2.16}, "stiff_vibrations_per_cm": [2224, 2231, 2243, 2249], "bonded_neighbours_Å": {"Ge11": "Cl159 2.16, Ge27 2.45, Ge23 2.46, Ge12 2.55", "Cl159": "Ge11 2.16", "Si161": "H164 1.48, H165 1.48, H162 1.48, H163 1.48", "H162": "Si161 1.48"}, "loewdin_charges_e": {"Ge11": 0.32, "Cl159": -0.19, "Si161": 0.55, "H162": -0.13, "mean of all atoms": 0.03}, "gap_eV": {"r²SCAN+rVV10": 1.74, "HSE06-D3(BJ)": 2.14}, "dipole_e_Å": -2.02}, {"state": "saddle 1", "is": "a saddle", "energy_eV": 1.09, "lengths_Å": {"Si161–Ge11": 3.29, "H162–Cl159": 3.03, "Si161–H162": 1.57, "Ge11–Cl159": 3.0}, "angles_deg": {"H162–Si161–Ge11": 13, "Cl159–Ge11–Si161": 62, "Si161–H162–Cl159": 84, "Ge11–Cl159–H162": 35}, "imaginary_wavenumber_per_cm": 68, "stiff_vibrations_per_cm": [1873, 2245, 2290, 2312], "bonded_neighbours_Å": {"Ge11": "H162 1.80, Ge27 2.41, Ge23 2.43, Ge12 2.51", "Cl159": "Ge27 2.70", "Si161": "H165 1.47, H164 1.47, H163 1.48, H162 1.57", "H162": "Si161 1.57, Ge11 1.80"}, "loewdin_charges_e": {"Ge11": 0.29, "Cl159": -0.47, "Si161": 0.71, "H162": -0.11, "mean of all atoms": 0.03}, "gap_eV": {"r²SCAN+rVV10": 1.36, "HSE06-D3(BJ)": 1.79}, "dipole_e_Å": -1.66, "other_bonds_since_the_reactants": "Ge27–Cl159 formed"}, {"state": "intermediate 1", "is": "a minimum", "energy_eV": 1.0, "lengths_Å": {"Si161–Ge11": 3.33, "H162–Cl159": 3.29, "Si161–H162": 1.56, "Ge11–Cl159": 3.49}, "other_bonds_since_the_reactants": "Ge11–H162 and Ge27–Cl159 formed"}, {"state": "saddle 2", "is": "a saddle", "energy_eV": 1.35, "lengths_Å": {"Si161–Ge11": 2.73, "H162–Cl159": 1.96, "Si161–H162": 1.67, "Ge11–Cl159": 3.33}, "angles_deg": {"H162–Si161–Ge11": 39, "Cl159–Ge11–Si161": 65, "Si161–H162–Cl159": 129, "Ge11–Cl159–H162": 26}, "imaginary_wavenumber_per_cm": 367, "stiff_vibrations_per_cm": [1470, 2242, 2276, 2297], "bonded_neighbours_Å": {"Ge11": "H162 1.78, Ge27 2.43, Ge23 2.44, Ge12 2.52, Si161 2.73", "Cl159": "none", "Si161": "H165 1.47, H164 1.47, H163 1.48, H162 1.67, Ge11 2.73", "H162": "Si161 1.67, Ge11 1.78"}, "loewdin_charges_e": {"Ge11": 0.15, "Cl159": -0.46, "Si161": 0.65, "H162": 0.06, "mean of all atoms": 0.03}, "gap_eV": {"r²SCAN+rVV10": 1.74, "HSE06-D3(BJ)": 2.14}, "dipole_e_Å": -1.69}, {"state": "the path's end", "is": "a minimum", "energy_eV": 0.02, "lengths_Å": {"Si161–Ge11": 2.39, "H162–Cl159": 1.31, "Si161–H162": 3.59, "Ge11–Cl159": 3.65}, "stiff_vibrations_per_cm": [2230, 2250, 2259, 2474], "bonded_neighbours_Å": {"Ge11": "Si161 2.39, Ge23 2.46, Ge27 2.46, Ge12 2.51", "Cl159": "H162 1.31", "Si161": "H164 1.48, H165 1.48, H163 1.48, Ge11 2.39", "H162": "Cl159 1.31"}, "loewdin_charges_e": {"Ge11": -0.01, "Cl159": -0.18, "Si161": 0.48, "H162": 0.23, "mean of all atoms": 0.03}, "gap_eV": {"r²SCAN+rVV10": 1.75, "HSE06-D3(BJ)": 2.15}, "dipole_e_Å": -1.79}, {"state": "the surface after the step", "is": "a minimum", "lengths_Å": {"Si161–Ge11": 2.39}, "stiff_vibrations_per_cm": [2237, 2258, 2263], "bonded_neighbours_Å": {"Ge11": "Si161 2.39, Ge23 2.45, Ge27 2.46, Ge12 2.51", "Si161": "H165 1.48, H163 1.48, H164 1.48, Ge11 2.39"}, "loewdin_charges_e": {"Ge11": -0.02, "Si161": 0.48, "mean of all atoms": 0.03}, "gap_eV": {"r²SCAN+rVV10": 1.75, "HSE06-D3(BJ)": 2.15}, "band_edges_from_the_vacuum_eV": {"r²SCAN+rVV10": {"highest_filled": -6.45, "lowest_empty": -4.7}, "HSE06-D3(BJ)": {"highest_filled": -6.7, "lowest_empty": -4.55}}, "dipole_e_Å": -1.83}, {"state": "the leaving gas", "is": "a molecule of HCl", "lengths_Å": {"H162–Cl159": 1.28}, "stiff_vibrations_per_cm": [2970], "bonded_neighbours_Å": {"Cl159": "H162 1.28", "H162": "Cl159 1.28"}, "loewdin_charges_e": {"Cl159": -0.19, "H162": 0.28, "mean of all atoms": 0.05}, "homo_lumo_gap_eV": {"r²SCAN+rVV10": 7.77, "HSE06-D3(BJ)": 8.29}}]}, "structures": {"about": "Positions in Å of the reacting groups and the atoms that hold them, with the vacuum along +z. The slab is periodic in its plane, so two bonded atoms may be printed a cell apart. The minima and saddles are r²SCAN+rVV10's.", "the path's start": "Ge11 8.73 8.02 15.36; Ge12 11.28 8.02 15.36; Ge23 8.10 6.00 14.11; Ge27 8.10 10.00 14.06; Cl159 7.79 8.14 17.29; Si161 9.90 6.30 19.38; H162 9.99 6.12 17.92; H163 10.97 5.51 20.04; H164 10.07 7.74 19.71; H165 8.57 5.84 19.85", "saddle 1": "Ge11 8.82 7.97 15.17; Ge12 11.33 7.99 15.29; Ge23 8.08 5.95 14.04; Ge27 7.97 10.01 14.21; Cl159 6.26 9.20 16.13; Si161 8.07 7.69 18.36; H162 8.70 7.60 16.93; H163 9.03 6.88 19.14; H164 8.12 9.12 18.70; H165 6.74 7.09 18.25", "saddle 2": "Ge11 8.82 7.99 15.23; Ge12 11.34 8.01 15.31; Ge23 8.08 5.98 14.06; Ge27 8.06 10.02 14.13; Cl159 6.08 9.58 16.29; Si161 8.29 7.75 17.90; H162 7.66 8.42 16.51; H163 9.38 6.76 17.85; H164 8.68 9.00 18.57; H165 7.00 7.16 18.30", "the path's end": "Ge11 8.76 7.97 15.49; Ge12 11.26 8.00 15.29; Ge23 8.12 6.05 14.09; Ge27 8.12 9.95 14.18; Cl159 6.09 9.97 16.96; Si161 8.40 7.69 17.84; H162 5.15 9.10 17.24; H163 9.37 6.64 18.23; H164 8.71 8.98 18.50; H165 7.01 7.24 18.09"}, "run_times": ["relaxations with the learned potential PET-MAD and D3(BJ) (160 atoms): 22 s on 8 vCPUs (AMD EPYC).", "search for the step's paths with the learned potential PET-MAD and D3(BJ) (165 atoms): 4,588 s on 16 vCPUs (AMD EPYC).", "r²SCAN+rVV10 relaxation in our DFT code, with the learned potential PET-MAD choosing the steps, 4 runs (160 to 165 atoms): 173 to 546 s each on 16 vCPUs (AMD EPYC, Intel Xeon).", "r²SCAN+rVV10 single point in our DFT code, with a search for lower electronic states, 9 runs (160 to 165 atoms): 355 to 983 s each on 16 vCPUs (AMD EPYC, Intel Xeon).", "r²SCAN+rVV10 relaxation of a molecule in our DFT code, with the learned potential PET-MAD choosing the steps, 2 runs (2 to 5 atoms): 19 to 23 s each on 8 vCPUs (AMD EPYC, Intel Xeon).", "r²SCAN+rVV10 single point of a molecule in our DFT code, with a search for lower electronic states, 2 runs (2 to 5 atoms): 16 to 20 s each on 8 vCPUs (AMD EPYC).", "r²SCAN+rVV10 search for saddles and their ends in our DFT code, with the learned potential PET-MAD choosing the steps (165 atoms): 4,822 s on 16 vCPUs (Intel Xeon).", "rev-vdW-DF2 single point of a molecule in our DFT code, with a search for lower electronic states, 2 runs (2 to 5 atoms): 10 to 11 s each on 8 vCPUs (AMD EPYC).", "RPBE single point of a molecule in our DFT code, with a search for lower electronic states, 2 runs (2 to 5 atoms): 6 to 19 s each on 8 vCPUs (AMD EPYC, Intel Xeon).", "HSE06-D3(BJ) single point of a molecule in our DFT code, with a search for lower electronic states, 2 runs (2 to 5 atoms): 10 to 15 s each on 8 vCPUs (AMD EPYC).", "ωB97M-V single point of a molecule in our DFT code, with a search for lower electronic states, 2 runs (2 to 5 atoms): 37 to 94 s each on 8 vCPUs (AMD EPYC, Intel Xeon).", "rev-vdW-DF2 single point in our DFT code, with a search for lower electronic states (160 atoms): 282 s on 16 vCPUs (AMD EPYC).", "RPBE single point in our DFT code, with a search for lower electronic states (160 atoms): 252 s on 16 vCPUs (AMD EPYC).", "HSE06-D3(BJ) single point in our DFT code, with a search for lower electronic states (160 atoms): 41 s on one H200.", "ωB97M-V single point in our DFT code, with a search for lower electronic states (160 atoms): 140 s on one H200.", "rev-vdW-DF2 single points on 5 structures in our DFT code, with a search for lower electronic states (165 atoms): 1,322 s on 16 vCPUs (AMD EPYC).", "RPBE single points on 5 structures in our DFT code, with a search for lower electronic states (165 atoms): 1,715 s on 16 vCPUs (Intel Xeon).", "HSE06-D3(BJ) single points on 5 structures in our DFT code, with a search for lower electronic states (165 atoms): 215 s on one H100.", "ωB97M-V single points on 5 structures in our DFT code, with a search for lower electronic states (165 atoms): 739 s on one H100.", "r²SCAN+rVV10 force constants by finite differences in our DFT code, 6 runs (160 to 165 atoms): 1,117 to 3,518 s each on 16 vCPUs (AMD EPYC, Intel Xeon, Intel Xeon 6975P-C).", "r²SCAN+rVV10 force constants by finite differences in our DFT code, 2 runs (2 to 5 atoms): 22 to 48 s each on 8 vCPUs (AMD EPYC)."]}